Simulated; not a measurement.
{"formula": "Au2RuF8", "space_group": "P-1", "property": "electric field gradients and quadrupole couplings", "method": {"name": "r²SCAN+rVV10", "program": "dft", "known_error": "These runs use the DFT code's usual PAW data, as the ground state did."}, "notes": ["The gradients are for atoms at rest. Vzz is the tensor's principal value of largest size. A coupling is the size of eQVzz/h, for the isotope's tabulated quadrupole moment Q (Stone, IAEA, INDC(NDS)-0833, 2021). A site's number counts its element's sites in the structure's order.", "Spin–orbit coupling is left out, which can move the gradients at and beside Au. In our tests it moved some heavy elements' by next to nothing, and Bi's in Bi₂Se₃ by over half.", "The gradients are those of the magnetic state, whose order, uneven filling of the orbitals or slight distortion can give a site a gradient or an asymmetry that the structure's symmetry forbids. Where it makes a site's atoms differ, the largest is given. An NQR line leaves out the hyperfine field of that order, which would split it.", "The gradient at Ru depends on how its open d shell is filled, which spin–orbit coupling, left out here, can change. In our tests on four salts of Fe with nearly degenerate d orbitals, the splittings were mostly 1.6 to 3 times too large.", "The remaining notes are on the crystal's structure and ground state.", "Without a U, r²SCAN+rVV10 can turn an insulating oxide or halide with moments into a metal.", "The magnetic orders were compared without spin–orbit coupling, which is strong on Ru, and can change which is lowest.", "r²SCAN+rVV10 can give a metal moments that are too large, or that the real one lacks, and can choose the wrong order."], "caution": "Some of these results are doubtful; see the notes after them.", "structure": {"cell": {"a": 5.43, "b": 6.144, "c": 5.459, "alpha": 98.36, "beta": 67.56, "gamma": 110.95}, "sites": [["Au", "2i", 0.2384, 0.5901, 0.5324], ["Ru", "1a", 0, 0, 0], ["F", "2i", 0.171, 0.9025, 0.6408], ["F", "2i", 0.2913, 0.2862, 0.941], ["F", "2i", 0.2026, 0.8658, 0.1029], ["F", "2i", 0.3446, 0.3051, 0.4172]], "relaxed_in": "r²SCAN+rVV10", "starting_structure": "a calculated one from the Alexandria database"}, "values": {"sites": {"Au": {"Vzz_1e21_V_per_m2": -10.4, "asymmetry": 0.54, "Vzz_axis": "at 87° to its shortest bond (to F)", "isotope": "197Au", "quadrupole_coupling_size_MHz": 137, "highest_NQR_line_MHz": 72.0}, "Ru": {"Vzz_1e21_V_per_m2": 11.2, "asymmetry": 0.84, "isotope": "101Ru", "quadrupole_coupling_size_MHz": 124, "highest_NQR_line_MHz": 33.8}, "F1": {"Vzz_1e21_V_per_m2": 16.2, "asymmetry": 0.65}, "F2": {"Vzz_1e21_V_per_m2": 13.0, "asymmetry": 0.27}, "F3": {"Vzz_1e21_V_per_m2": 13.0, "asymmetry": 0.18}, "F4": {"Vzz_1e21_V_per_m2": 18.4, "asymmetry": 0.61}}}, "ground_state": {"method": "r²SCAN+rVV10", "program": "dft", "energy_above_hull_meV_per_atom": 47, "magnetic_order": "antiferromagnetic"}, "notes_on_the_results": {"notes": ["By Löwdin's projections in the DFT code, Au's d orbitals hold 9.29 electrons, and dxy + dx²−y² − (dxz + dyz)/2 − dz² is −0.51, with z along the axis of Vzz. These counts move charge from anions to cations, so they compare only between sites with like neighbours, and to about 0.03 electron. A positive imbalance makes Vzz more positive, but uneven p orbitals, which aren't counted, often outweigh it.", "The gradient at Au is less sure than the known error says. Those of linear gold(I) were 11 to 38% too small, and those of square-planar gold(III) up to 1.9 mm/s off, most of all where the measured one is near zero.", "At Ru, F1, F2, F3 and F4, a coarser mesh of k-points may change the gradient by up to a quarter, or by 0.04 × 10²¹ V/m² where it is small.", "Where the asymmetry is near 1, Vzz's sign and axis say little.", "The remaining notes are on the crystal's structure and ground state.", "The crystal's relaxation moved far from the starting structure.", "Spin–orbit coupling takes the ground state's density of states at the Fermi level from 0.12 to 0.16 per eV per atom."]}, "run_times": {"this_property": ["r²SCAN+rVV10 single point with electric field gradients (22 atoms, 648 k-points, spin-polarised): 3.3 min on 16 vCPUs (Intel Xeon).", "r²SCAN+rVV10 single point with electric field gradients on a coarser k-mesh as a check (22 atoms, 280 k-points, spin-polarised): 1.7 min on 16 vCPUs (Intel Xeon).", "r²SCAN+rVV10 single point (22 atoms, 320 k-points, spin-polarised): 83 s on 16 vCPUs (AMD EPYC).", "Together these used 1.7 vCPU-hours."]}}